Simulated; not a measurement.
{"formula": "Cu6Ge", "space_group": "R-3m", "property": "surface energy and work function", "of": {"face": "(1 0 -1 1)", "termination": "Cu, with Cu at 0.50 Å, Cu at 1.00 Å and Ge at 1.49 Å beneath it as cut"}, "method": {"name": "r²SCAN on a slab", "program": "dft", "known_error": "In our r²SCAN tests, work functions were 0.2 eV too low on average and up to 0.7 (37 faces of 16 crystals), and five elements' mean surface energies within 21% of measurement; compounds' are untested."}, "notes": ["The surface stress is rough: in our test on one face of a metal, it went from 0.8 to 1.9 N/m with the mesh and the thickness.", "The cut breaks 65.9 Cu–Cu (2.42 to 2.89 Å) and 16.5 Cu–Ge (2.50 to 2.91 Å) bonds per nm², for the two new faces together.", "The slab is bare and stoichiometric. A learned potential (PET-OMat) chose its cut and starting positions, from which r²SCAN relaxed it. A reconstruction may have been missed, and no other thickness was tried."], "values": {"surface_energy_J_per_m2": 1.48, "work_function_eV": 4.34, "tensile_surface_stress_averaged_over_directions_N_per_m": 0.8, "outer_atoms_move_out_from_slab_middle_A": {"Cu": -0.29}}, "structure": {"cell": {"a": 4.075, "c": 17.517}, "sites": [["Cu", "6c", 0, 0, 0.1434], ["Cu", "6c", 0, 0, 0.2855], ["Cu", "6c", 0, 0, 0.4311], ["Ge", "3a", 0, 0, 0]], "relaxed_in": "r²SCAN", "starting_structure": "a calculated one from the Alexandria database", "slab": {"atoms": 28, "thickness_A": 13.8, "surface_cell": {"a": 4.08, "b": 6.3, "gamma": 108.9}}}, "ground_state": {"method": "r²SCAN", "program": "dft", "energy_above_hull_meV_per_atom": 35, "magnetic_order": "none"}, "run_times": {"this_property": ["The learned potential PET-OMat, first guess at the structure, which DFT may not use (7 atoms): 10 s on 4 vCPUs (AMD EPYC).", "The learned potential PET-OMat, screening and relaxations of candidate slabs, 3 runs (at most 112 atoms): from 57 s (1 face) to 4.2 min (16 faces) on 16 vCPUs (Intel Xeon), summing to 6.3 min.", "r²SCAN relaxation in a fixed cell (42 atoms, 36 k-points, cell with vacuum, 4 steps): 73 s on 16 vCPUs (Intel Xeon 6975P-C).", "r²SCAN relaxation in a fixed cell (21 atoms, 81 k-points, cell with vacuum, 4 steps): 1.9 min on 4 vCPUs (Intel Xeon Platinum 8375C).", "r²SCAN relaxation in a fixed cell (42 atoms, 54 k-points, cell with vacuum, 5 steps): 5 s on one H100 GPU.", "r²SCAN single point, 7 runs: from 37 s (7 atoms, 2,304 k-points) to 9.4 min (42 atoms, 72 k-points, cell with vacuum) on 4 vCPUs (Intel Xeon), summing to 23 min.", "r²SCAN relaxation in a fixed cell (28 atoms, 81 k-points, cell with vacuum, 5 steps): 58 s on 16 vCPUs (AMD EPYC).", "r²SCAN single point (28 atoms, 196 k-points, cell with vacuum): 49 s on 16 vCPUs (AMD EPYC).", "Together these used 4.2 vCPU-hours and 5 s of an H100.", "These runs were for 4 cuts of its faces together."]}}